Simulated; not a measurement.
{"formula": "VCoNiIr", "space_group": "Pmmm", "property": "magnetic ground state among collinear orders", "method": {"name": "r²SCAN", "program": "dft", "known_error": "On metals of V to Ni other than oxides and halides in our tests, it told rightly whether a magnet has a net moment or is an antiferromagnet in 82 of 96, made strong magnets' net moments 14% too large on average, and gave moments to 13 of 22 that have no magnetic order. Its competing phases and elements may have used any of our builds. Put on one zero, their energies agreed within 0.13 meV per atom in nine of ten, but about one magnetic run in fifty ended in another state."}, "notes": ["The moments are spins alone, and a site's is that within a sphere whose radius is about 0.4 of its atom's shortest bond.", "The values with spin–orbit coupling rest on a further run, with no atom moved and the spins started along c. All the others leave it out.", "Moments that are too large can reverse the polarisation's sign, as they do in iron.", "r²SCAN puts the magnetic metals Cr, Fe and Co too low in energy beside many of their compounds, so one that has been made can seem unstable, most of all where that element is among its competing phases.", "In our tests r²SCAN made most magnetic metals' net moments too large, a few by over half. A weak moment can be several times too large, and even a large one may not be real."], "caution": "Some of these results are doubtful; see the notes after them.", "values": {"magnetic_order": "ferrimagnetic", "kind_of_order_is_decided_in_this_method": true, "net_moment_μB_per_formula_unit": 0.85, "magnetisation_T": 0.21, "site_moments_μB": {"V": -0.87, "Co": 1.49, "Ni": 0.22, "Ir": 0.24}, "spin_polarisation_at_fermi_level_percent": -64, "with_spin_orbit": {"sizes_of_spin_moments_μB": {"V": 0.84, "Co": 1.47, "Ni": 0.21, "Ir": 0.23}, "net_spin_moment_μB_per_formula_unit": 0.84}, "without_it_on_the_same_k_points": {"sizes_of_spin_moments_μB": {"V": 0.87, "Co": 1.49, "Ni": 0.22, "Ir": 0.24}, "net_spin_moment_μB_per_formula_unit": 0.85}, "list_of_orders": [{"order": "the ground state's order (spins opposed in all of the Co–V pairs at 2.57 Å, none of the Co–Co pairs at 3.60 Å, none at 3.64 Å and none at 3.68 Å)", "energy_meV_per_magnetic_atom": 0}, {"order": "spins opposed in none of the Co–Co pairs at 3.60 Å, all at 3.64 Å and none at 3.68 Å (no moment on V)", "energy_meV_per_magnetic_atom": 12.9}, {"order": "spins opposed in all of the Co–Co pairs at 3.60 Å, none at 3.64 Å and all at 3.68 Å (no moment on V)", "energy_meV_per_magnetic_atom": 23}]}, "structure": {"cell": {"a": 3.599, "b": 3.636, "c": 3.678}, "sites": [["V", "1a", 0, 0, 0], ["Co", "1d", 0.5, 0, 0.5], ["Ni", "1g", 0, 0.5, 0.5], ["Ir", "1f", 0.5, 0.5, 0]], "relaxed_in": "r²SCAN", "starting_structure": "a calculated one from the Alexandria database"}, "ground_state": {"method": "r²SCAN", "program": "dft", "energy_above_hull_meV_per_atom": 21}, "notes_on_the_results": {"notes": ["By their coarse meshes of k-points, the list's energies can be several meV off.", "The polarisation is averaged over about 0.1 eV, and is negative since it favours the minority spin.", "Spins are opposed in all of the Co–V pairs at 2.57 Å and in none of the Co–Co pairs at 3.60 Å.", "This is the lowest state found from 11 collinear starts. The list's distances and energies, per V or Co atom, are from rougher runs with fewer k-points, on the structure relaxed from parallel spins. Some spins of a parallel start turned over by themselves, so there is no relaxed parallel state to compare with. The list leaves out further states, from +27 up."]}}